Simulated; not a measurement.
{"material": "amorphous Hf₅₁La₄₉ oxynitride with 11% N", "family": "amorphous high-κ oxides", "design": {"base": "Hf", "second": "La", "second_percent": 49, "third": null, "third_percent": 0, "fourth": null, "fourth_percent": 0, "nitrogen": 11}, "nominal_atomic_percent": {"Hf": 19.15, "La": 18.4, "N": 6.87, "O": 55.59}, "method": "One cell of this glass, which learned potentials quenched from the melt and DFT then relaxed. One cell's values scatter about the glass's. Springs kept the hot anions from pairing. So fast a quench leaves more disorder than a real glass has, and the composition may really crystallise or unmix. VASP then calculated the cells in r²SCAN+rVV10 at one k-point, without spin. A cell counts as relaxed if no force is over 0.15 eV/Å. A learned potential proposes how the ions follow a strain or a field, and directions in which it slides are pinned. That can leave one cell's modulus a fifth too high. The moduli are Voigt's averages, an upper bound. Neighbours are counted within 1.32 times the cation's usual distance to its three nearest anions, and their means are over the cations. The mean bond length averages each kind of bond's median. The formation energy is from the elements' crystals and molecules, whose runs had their own cutoff and k-meshes, with no correction. The electrons' responses are plain r²SCAN's. The spectrum is of independent electrons on a finer mesh, with the empty bands raised by HSE06's shift. Tauc's line is fitted where α is 30,000 to 200,000 per cm, and no gap is given where it ends well below the cells' lowest transitions. The index is at 633 nm, from ε∞ in a finite field, with that spectrum's dispersion.", "check_against_measurements": {"summary": "Against measurements on dense films and bulk glasses of oxides and oxynitrides, this method's mean error, and its root-mean-square error in a change, were: density 1% low and 5% (45 cases); Young's modulus 18% low and 21% (29 cases); index 1% high and 3% (34 cases); dielectric constant κ 3% low and 37% (76 cases); Tauc gap 13% low and 23% (31 cases, and 1 with no value). Over amorphous materials of all sorts, they were 1% high and 2% for 50 bond lengths, and 1% high and 13% for 53 coordination numbers. No formation energy or thermal conductivity was compared.", "properties": {"density": {"bar": "met", "least_change_taken_as_resolved": "12%"}, "Young's modulus": {"bar": "missed, with an error in a change of 21% (23% among films), against a bar of 11% and 64% for predicting no change", "least_change_taken_as_resolved": "26%"}, "refractive index": {"bar": "missed, with an error in a change of 4.1% among films, against a bar of 3.5% and 19% for predicting no change", "least_change_taken_as_resolved": "7%"}, "dielectric constant κ": {"bar": "missed, with an error in a change of 37% (45% among films), against a bar of 15% and 90% for predicting no change", "least_change_taken_as_resolved": "57%"}, "Tauc gap": {"bar": "missed, with an error in a change of 23%, against a bar of 9% and 39% for predicting no change", "least_change_taken_as_resolved": "26%"}, "mean bond length": {"bar": "missed, with an error in a change of 2.7% among films, against a bar of 2% and 22% for predicting no change", "least_change_taken_as_resolved": "4%"}, "mean coordination number": {"bar": "missed, with an error in a change of 13% (15% among films), against a bar of 10% and 69% for predicting no change", "least_change_taken_as_resolved": "17%"}}}, "known_limit": "In the comparison with measurements, five of nine films with much La or Zr had a calculated κ of 1.6 to 1.8 times the measured one, though two of LaLuO₃ had a third too little. So a rise in κ that comes from adding either may not be real.", "atoms_in_the_cell": {"Hf": 19, "La": 19, "N": 7, "O": 56}, "density_g_per_cm3": 7.681, "youngs_modulus_gpa": 115.55, "mean_coordination": 6.263, "mean_bond_length_angstrom": 2.323, "formation_energy_ev_per_atom": -3.506, "static_dielectric_constant": 21.418, "refractive_index": 2.131, "tauc_gap_ev": 4.076, "bulk_modulus_gpa": 103.122, "shear_modulus_gpa": 43.994, "electronic_dielectric_constant": 4.369, "hse06_gap_between_levels_at_gamma_ev": 4.099, "failures": [], "structure_from_the_learned_potential": {"cubic_cell_side_angstrom": 11.519, "positions_angstrom": {"Hf": [[3.327, 5.63, 11.189], [2.218, 10.734, 3.418], [3.459, 3.072, 9.099], [9.297, 10.517, 8.625], [5.929, 3.315, 11.237], [7.891, 0.721, 2.542], [10.661, 1.689, 3.153], [0.944, 8.033, 4.558], [5.004, 3.854, 6.165], [7.58, 10.235, 0.021], [0.495, 1.615, 8.542], [11.188, 10.844, 11.459], [3.745, 7.727, 3.028], [3.817, 7.126, 6.48], [7.222, 6.434, 4.344], [1.196, 5.106, 3.078], [4.57, 1.28, 3.008], [6.471, 5.476, 8.561], [1.468, 5.097, 6.622]], "La": [[1.215, 8.554, 8.66], [3.681, 11.232, 10.951], [9.146, 2.257, 10.635], [0.002, 5.044, 9.66], [10.778, 11.11, 5.645], [9.695, 7.352, 6.72], [9.03, 7.329, 10.173], [1.468, 2.729, 0.651], [0.947, 7.7, 0.885], [5.947, 9.013, 8.699], [2.028, 2.075, 5.256], [6.193, 9.851, 4.504], [6.448, 1.015, 7.994], [9.575, 4.773, 1.592], [9.316, 3.666, 6.658], [3.42, 10.698, 6.796], [6.24, 7.177, 0.824], [4.367, 4.386, 2.785], [9.316, 8.882, 2.814]], "N": [[1.614, 7.148, 6.348], [4.905, 4.494, 9.688], [2.043, 8.803, 2.862], [0.049, 6.708, 3.092], [9.471, 11.477, 3.518], [3.562, 5.067, 6.893], [2.232, 5.063, 1.312]], "O": [[7.814, 4.113, 0.098], [5.777, 7.713, 3.126], [1.361, 10.0, 10.809], [8.376, 8.718, 8.201], [7.989, 6.269, 2.564], [11.352, 0.957, 1.085], [10.642, 8.755, 4.892], [5.65, 2.357, 1.662], [10.898, 3.596, 11.339], [2.177, 4.168, 10.286], [10.452, 2.922, 8.626], [10.964, 7.256, 8.848], [2.96, 6.157, 3.87], [5.785, 6.844, 7.242], [8.846, 0.433, 7.294], [3.621, 11.321, 1.965], [10.613, 6.334, 0.051], [7.396, 10.905, 9.499], [8.484, 5.525, 8.541], [5.698, 9.611, 11.182], [6.721, 3.783, 7.188], [1.396, 4.212, 4.905], [8.277, 0.543, 0.523], [1.991, 6.882, 10.285], [8.186, 8.37, 0.611], [1.586, 3.281, 7.79], [6.323, 0.643, 3.83], [4.12, 8.531, 5.015], [9.558, 9.852, 10.599], [7.859, 8.263, 4.894], [10.728, 2.154, 5.136], [0.026, 3.523, 2.549], [5.768, 10.51, 6.654], [5.12, 5.007, 0.726], [1.534, 9.97, 5.221], [11.018, 5.186, 7.085], [1.189, 0.594, 6.986], [7.303, 10.261, 2.135], [6.565, 6.998, 9.952], [3.592, 8.52, 7.886], [4.29, 2.036, 10.69], [0.871, 0.621, 3.701], [5.677, 5.164, 4.677], [4.292, 2.216, 7.387], [6.973, 2.301, 9.818], [3.813, 7.348, 1.014], [2.908, 2.493, 2.655], [10.87, 9.746, 7.605], [8.931, 2.514, 2.475], [10.724, 0.393, 9.647], [8.635, 5.581, 5.438], [4.417, 11.067, 8.894], [1.918, 1.486, 9.887], [3.62, 0.099, 4.583], [4.453, 2.715, 4.619], [11.001, 9.488, 1.385]]}}, "structure_relaxed_by_dft": {"cubic_cell_side_angstrom": 11.494, "positions_angstrom": {"Hf": [[3.344, 5.608, 11.143], [2.207, 10.738, 3.382], [3.443, 3.048, 9.081], [9.265, 10.497, 8.608], [5.933, 3.292, 11.218], [7.848, 0.743, 2.527], [10.631, 1.684, 3.139], [0.96, 8.027, 4.533], [4.988, 3.842, 6.178], [7.552, 10.209, 0.031], [0.498, 1.6, 8.532], [11.171, 10.818, 11.42], [3.751, 7.758, 3.007], [3.857, 7.049, 6.386], [7.18, 6.439, 4.37], [1.181, 5.104, 3.071], [4.563, 1.316, 3.017], [6.485, 5.436, 8.563], [1.442, 5.094, 6.626]], "La": [[1.253, 8.516, 8.619], [3.681, 11.171, 10.93], [9.135, 2.255, 10.615], [0.004, 5.018, 9.644], [10.755, 11.087, 5.634], [9.685, 7.331, 6.7], [9.014, 7.308, 10.147], [1.478, 2.715, 0.67], [0.957, 7.691, 0.857], [5.914, 8.963, 8.667], [2.011, 2.086, 5.267], [6.217, 9.853, 4.505], [6.414, 0.998, 7.984], [9.56, 4.778, 1.603], [9.287, 3.627, 6.652], [3.412, 10.633, 6.739], [6.252, 7.129, 0.837], [4.347, 4.427, 2.792], [9.307, 8.852, 2.812]], "N": [[1.615, 7.133, 6.314], [4.894, 4.462, 9.667], [2.04, 8.806, 2.815], [0.029, 6.704, 3.055], [9.433, 11.448, 3.506], [3.529, 5.029, 6.93], [2.237, 5.06, 1.312]], "O": [[7.794, 4.152, 0.079], [5.784, 7.72, 3.12], [1.361, 9.965, 10.769], [8.35, 8.687, 8.184], [7.935, 6.222, 2.582], [11.341, 0.938, 1.097], [10.625, 8.732, 4.874], [5.66, 2.35, 1.657], [10.896, 3.578, 11.332], [2.186, 4.152, 10.272], [10.417, 2.894, 8.618], [10.967, 7.234, 8.845], [2.929, 6.215, 3.874], [5.795, 6.79, 7.227], [8.836, 0.431, 7.263], [3.586, 11.359, 1.932], [10.587, 6.321, 0.048], [7.368, 10.883, 9.477], [8.492, 5.491, 8.546], [5.679, 9.576, 11.16], [6.721, 3.733, 7.162], [1.412, 4.233, 4.9], [8.201, 0.566, 0.505], [2.014, 6.875, 10.245], [8.172, 8.348, 0.624], [1.553, 3.268, 7.785], [6.305, 0.656, 3.842], [4.115, 8.563, 4.983], [9.523, 9.836, 10.583], [7.864, 8.243, 4.912], [10.733, 2.153, 5.135], [0.008, 3.526, 2.567], [5.797, 10.477, 6.65], [5.107, 4.971, 0.724], [1.528, 9.949, 5.188], [10.976, 5.167, 7.076], [1.212, 0.573, 6.985], [7.267, 10.257, 2.13], [6.544, 6.947, 9.943], [3.616, 8.441, 7.803], [4.311, 1.999, 10.641], [0.855, 0.628, 3.699], [5.536, 5.296, 4.758], [4.244, 2.193, 7.341], [6.99, 2.327, 9.767], [3.822, 7.306, 1.018], [2.896, 2.535, 2.693], [10.846, 9.722, 7.602], [8.905, 2.516, 2.446], [10.687, 0.383, 9.623], [8.582, 5.551, 5.443], [4.373, 11.002, 8.848], [1.896, 1.477, 9.901], [3.598, 0.139, 4.562], [4.501, 2.748, 4.588], [10.976, 9.469, 1.364]]}}, "run_times": ["melt and quench on the learned potential PET-MAD-S 1.6 (with VASP's single points, to correct its pressure), 6 runs (96 to 104 atoms): 6,743 to 10,147 s each on 4 vCPUs (AMD EPYC).", "r²SCAN+rVV10 relaxation in VASP, 6 runs (96 to 104 atoms): 514 to 7,851 s each on 16 vCPUs (AMD EPYC, Intel Xeon).", "r²SCAN response to a field in VASP, 4 runs (101 to 104 atoms): 3,325 to 5,388 s each on 16 vCPUs (AMD EPYC, Intel Xeon).", "r²SCAN+rVV10 force constants in VASP, 4 runs (101 to 104 atoms): 1,448 to 3,294 s each on 16 vCPUs (AMD EPYC).", "r²SCAN+rVV10 elastic constants in VASP, 6 runs (96 to 104 atoms): 1,584 to 5,161 s each on 16 vCPUs (AMD EPYC, Intel Xeon).", "HSE06 levels in VASP, 4 runs (101 to 104 atoms): 514 to 854 s each on 16 vCPUs (AMD EPYC).", "r²SCAN optical spectrum in VASP, 4 runs (101 to 104 atoms): 1,507 to 1,788 s each on 16 vCPUs (AMD EPYC)."]}